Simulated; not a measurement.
{"formula": "GeSi", "crystal": "ordered SiGe", "space_group": "F-43m", "property": "how much a point defect lowers the lattice thermal conductivity", "of": {"defect": "F on Ge's site", "site": "4a (0, 0, 0)", "charge": 0, "unpaired_electrons": 1, "masses_amu": {"F": 19.0, "Ge": 72.6}, "1e20_per_cm3_as_percent_of_the_atoms": 0.21}, "method": {"programs": "VASP 6.6.1, with our own scripts for the relaxations and force constants", "steps": ["The defect's spin and starting structure were taken from a separate search of ours in VASP, among several structures. By that search's energies in r²SCAN, set against HSE06's band edges, this is its stable charge for Fermi levels from 0.19 to 0.59 eV above the valence-band top, in a gap of 1.09 eV.", "The aim was to relax it in r²SCAN in supercells of 64 and 216 sites, and in HSE06 and PBEsol in 64, and to take its force constants from moving the nearby atoms by ±0.02 Å, for its scattering of phonons. The runs have a cutoff of 420 eV and one k-point, away from Γ, but for r²SCAN's relaxation in the small supercell, which has 4 symmetric ones."], "sites_in_the_supercells": {"small": 64, "large": 216}}, "no_result": "Relaxed in r²SCAN, in the small supercell with 4 symmetric k-points, its highest filled level reaches the lowest empty one of that spin. Its vibrations would then mix those levels, which force constants don't describe.", "structure": {"host": {"cell_in_Å": {"r²SCAN": {"a": 5.553}, "HSE06": {"a": 5.546}, "PBEsol": {"a": 5.56}}, "sites_in_r²SCAN": [["Ge", "4a", 0.0, 0.0, 0.0], ["Si", "4c", 0.25, 0.25, 0.25]], "starting_structure": "a calculated one from the Materials Project"}}, "run_times": ["r²SCAN relaxation in VASP, 2 runs (64 atoms): 515 to 1,510 s each on 32 vCPUs (AMD EPYC)."]}